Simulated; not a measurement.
{"formula": "Nb3SeBr7", "space_group": "P3m1", "property": "Bader charges", "method": {"name": "r²SCAN+rVV10, with Bader's analysis of the density", "program": "our DFT code", "known_error": "In our tests on over 100 crystals, our DFT code's and VASP's mean charges of an element differed by 0.01 e in the median, and by about 0.3 e at most, in perchlorates, where our DFT code's match a calculation with all the electrons."}, "notes": ["Sites are numbered by element in the order of the structure's list, and are given only where an element's atoms differ by 0.05 e or more.", "A Bader charge is not an oxidation state: in a salt it's usually smaller, and in an alloy it also counts how the atoms share the space.", "Our own script averages the atoms' charges, and gives any maximum of the density on a bond between two like atoms of a non-metal or metalloid to those atoms."], "caution": "The crystal's structure or ground state is in some doubt; see the notes after the results.", "structure": {"cell": {"a": 7.137, "c": 6.431}, "sites": [["Nb", "3d", 0.1356, 0.8644, 0], ["Se", "1a", 0, 0, 0.2918], ["Br", "1b", "1/3", "2/3", 0.7791], ["Br", "3d", 0.5013, 0.4987, 0.2234], ["Br", "3d", 0.8308, 0.1692, 0.738]], "relaxed_in": "r²SCAN+rVV10", "starting_structure": "a calculated one, made by putting other elements into a structure from the Materials Project or the Crystallography Open Database and relaxing it with the learned potential PET-OMat"}, "values": {"mean_charges_e": {"Nb": 1.49, "Se": -0.69, "Br": -0.54}, "charges_of_unlike_sites_e": {"Br1": -0.6, "Br2": -0.57, "Br3": -0.49}, "mean_basin_volumes_Å3": {"Nb": 14.1, "Se": 27.6, "Br": 30.5}}, "ground_state": {"method": "r²SCAN+rVV10", "program": "our DFT code", "energy_above_hull_meV_per_atom": 0, "magnetic_order": "none"}, "notes_on_the_results": {"notes": ["The remaining notes are on the crystal's structure and ground state.", "At its size, the gap in r²SCAN+rVV10 is typically 20 to 40% too narrow, by our tests, and can be under half the real one."]}, "run_times": {"this_property": ["Our DFT code, r²SCAN+rVV10 single point with Bader charges (11 atoms, 162 k-points): 45 s on 4 vCPUs (Intel Xeon)."]}}